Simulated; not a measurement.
{"formula": "NaMg3AlMo5O20", "space_group": "P-1", "property": "band gap under pressure", "method": {"name": "r²SCAN, from cells of slightly less and more volume with the shape and atoms relaxed, at 0 K", "program": "dft", "known_error": "In our tests of r²SCAN on nine mostly stiff crystals without moments, the gap's dE/d ln V was on average 1.0 eV from the measured one and its dE/dP 7 meV per GPa, though a soft crystal's error per GPa can be many times that."}, "notes": ["The remaining notes are on the crystal's structure and ground state.", "In a wide-gap oxide of Ti, V, Nb, Ta, Mo or W, the gap in r²SCAN is typically 0 to 15% below the measured edge of absorption, by our tests."], "caution": "Some of these results are doubtful; see the notes after them.", "structure": {"cell": {"a": 6.846, "b": 6.929, "c": 17.607, "alpha": 87.94, "beta": 87.7, "gamma": 78.66}, "sites": [["Na", "2i", 0.1086, 0.3363, 0.3107], ["Mg", "2i", 0.168, 0.0853, 0.1138], ["Mg", "2i", 0.1837, 0.8277, 0.4932], ["Mg", "2i", 0.2231, 0.5722, 0.8746], ["Al", "2i", 0.2523, 0.3008, 0.7358], ["Mo", "2i", 0.2139, 0.8257, 0.2824], ["Mo", "2i", 0.2484, 0.5466, 0.0876], ["Mo", "2i", 0.2722, 0.3063, 0.5308], ["Mo", "2i", 0.2714, 0.0611, 0.9032], ["Mo", "2i", 0.3179, 0.7799, 0.6928], ["O", "2i", 0.037, 0.6682, 0.2675], ["O", "2i", 0.085, 0.388, 0.1229], ["O", "2i", 0.1251, 0.1334, 0.5049], ["O", "2i", 0.1462, 0.8712, 0.879], ["O", "2i", 0.1559, 0.0562, 0.2338], ["O", "2i", 0.1616, 0.7941, 0.1134], ["O", "2i", 0.1764, 0.7998, 0.6117], ["O", "2i", 0.1949, 0.8767, 0.3781], ["O", "2i", 0.1996, 0.5311, 0.4814], ["O", "2i", 0.1969, 0.1215, 0.9959], ["O", "2i", 0.2266, 0.589, 0.7517], ["O", "2i", 0.2346, 0.2853, 0.8428], ["O", "2i", 0.2525, 0.3432, 0.6309], ["O", "2i", 0.26, 0.5354, 0.9887], ["O", "2i", 0.2859, 0.0197, 0.7324], ["O", "2i", 0.4355, 0.2969, 0.333], ["O", "2i", 0.4666, 0.7184, 0.2619], ["O", "2i", 0.4752, 0.0355, 0.1028], ["O", "2i", 0.4777, 0.457, 0.1284], ["O", "2i", 0.4819, 0.7905, 0.494]], "relaxed_in": "r²SCAN", "starting_structure": "a calculated one from the Materials Project"}, "values": {"gap_slope_with_pressure_meV_per_GPa": null, "gap_slope_with_log_volume_eV": null, "least_direct_gap_slope_with_log_volume_eV": null, "hydrostatic_bulk_modulus_GPa": null}, "ground_state": {"method": "r²SCAN", "program": "dft", "energy_above_hull_meV_per_atom": 0, "band_gap_eV": 4.09, "magnetic_order": "none"}, "notes_on_the_results": {"notes": ["Under pressure the structure rearranges, with atoms moving by up to 0.17 Å, so the numbers that follow may be far off, and don't count as results. With 2% less and more volume (steps of 0.02 in ln V), and the shape and atoms relaxed, the pressure changes by +1.42 and −1.28 GPa, which is a bulk modulus of 67.3 GPa. Each 1% of volume changes a by 0.26%, b by 0.27% and c by 0.45%, and the angles too. The r²SCAN gap changes by +25 meV when squeezed and by −12 meV when stretched. Those make no single slope. The squeezed side alone gives a dE/d ln V of −1.27 eV and the stretched side −0.58, and neither counts as a result. The least direct gap changes by +31 meV when squeezed and by −15 meV when stretched. Those make no single slope. The squeezed side alone gives a dE/d ln V of −1.55 eV and the stretched side −0.75, and neither counts as a result."]}, "run_times": {"this_property": ["r²SCAN relaxation in a fixed cell, 11 runs (60 atoms, 60 k-points): from 77 s (3 steps) to 6.1 min (7 steps) on 16 vCPUs, summing to 39 min.", "r²SCAN single point with band energies, 3 runs (60 atoms, 12 k-points): from 40 s to 74 s (both of those: bands at 36 k-points) on 16 vCPUs (Intel Xeon), summing to 2.6 min.", "Together these used 11 vCPU-hours."]}}